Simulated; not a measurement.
{"formula": "ZnTe", "space_group": "F-43m", "property": "point defect", "of": {"defect": "I on Te's site"}, "method": {"name": "r²SCAN+rVV10 supercell at one k-point, searched from several starting structures in PBEsol, corrected for its size, and set against HSE06's band edges, with the energies of the states that are stable or nearly so from a larger supercell of 128 atoms", "program": "VASP 6.6.1, with our DFT code for the band edges and the permittivity, and pydefect 0.10.1 for the correction", "known_error": "Twenty donors' levels were 0.15 eV from measured ones on average, but the seven deeper than 0.1 eV were 0.4 off and the worst 1.4; formation energies were 0.5 eV off for Schottky and Frenkel pairs, nearly all in halides, and a like calculation of neutral oxygen vacancies was 0.8 eV off; those tests had no larger supercell."}, "notes": ["Charges from +1 to −1 were calculated, in a supercell of 54 atoms whose images lie 12.9 Å apart. There, at one mean-value k-point, away from Γ, VASP relaxed eight defect structures with PBEsol, and then, with r²SCAN+rVV10, the best at each charge that the defect held. A relaxation stops, often at its first step in the second functional, once it is predicted to gain under 4 meV more in the first or 8 meV in the second, and that gain is counted. One that runs out of steps may have up to 50 meV left. The size correction (after Kumagai and Oba) uses a static permittivity of 10.3.", "A DX centre isn't ruled out, since the search has missed that deep state of charge −1 in other such donors. Only the nearest neighbours are listed, so longer bonds may be left out.", "The remaining notes are on the crystal's structure and ground state.", "The gap in r²SCAN+rVV10 is typically 20 to 30% too narrow, by our tests.", "With spin–orbit coupling a gap in r²SCAN+rVV10 is usually too narrow, so it needn't be nearer the real one than the gap without."], "caution": "Some of these results are doubtful; see the notes after them.", "structure": {"cell": {"a": 6.082}, "sites": [["Zn", "4a", 0, 0, 0], ["Te", "4c", 0.25, 0.25, 0.25]], "relaxed_in": "r²SCAN+rVV10", "starting_structure": "a measured one from the Crystallography Open Database"}, "values": {"host_band_gap_eV": 2.32, "stable_charges": [1, 0], "transition_levels": [{"charges": "+1/0", "above_valence_band_eV": 2.3, "below_conduction_band_eV": 0.02, "kind": "shallow donor"}], "formation_energy_with_fermi_level_at_valence_band_top_eV": {"+1": -0.42, "0": 1.89}, "formation_energy_with_fermi_level_in_mid_gap_eV": 0.74, "growth_for_these_energies": {"favours_the_defect": "most", "chemical_potentials_from_elements_at_0_K_eV": {"I": -1.06, "Te": -1.07}, "in_equilibrium_with": ["I₂ gas at 1000 K and 1 bar", "elemental Zn"]}}, "ground_state": {"method": "r²SCAN+rVV10", "program": "our DFT code", "energy_above_hull_meV_per_atom": 0, "magnetic_order": "none"}, "notes_on_the_results": {"notes": ["Aligned by the mean electrostatic potential, HSE06's valence-band top lies 0.26 eV below r²SCAN+rVV10's, and its conduction-band bottom 0.22 eV above r²SCAN+rVV10's, whose gap is 1.84 eV with the supercell's settings. These values leave out spin–orbit coupling, which narrows the ground state's gap by 0.28 eV. Unless it is said below, a deep level stays put while those edges move, so its depth changes by that edge's shift.", "With r²SCAN+rVV10, VASP also relaxed the states that are stable or nearly so in a larger supercell, of 128 atoms whose images lie 17.2 Å apart, and corrected them likewise. That changed their energies by 0.00 eV at +1. The results include those changes, while the structures and any other state's energy are the first cell's. Counting from the valence-band top, the first cell alone gave (+1/0) shallow, about 0.016 eV from the conduction-band bottom by a hydrogen-like model.", "The level (+1/0) is shallow: no deeper state of its electron was found by a search that began in PBEsol, and a hydrogen-like model with a calculated band mass of 0.13 free-electron masses binds it by roughly 0.016 eV.", "At a charge of +1, it has 4 Zn at 2.80 to 2.89 Å, where Te had 4 Zn at 2.63 Å.", "With the Fermi level at the valence-band top, the formation energy is 5.42 eV at a charge of −1. By these runs that charge is never stable, and in a larger cell the defect may not keep it.", "I₂ is taken as no richer than at 1000 K and 1 bar, and all else is at 0 K. With the Fermi level less than 0.42 eV above the valence-band top its energy is below zero, so it would form until it had pushed the Fermi level back."]}, "run_times": {"this_property": ["Our DFT code, r²SCAN single point, 2 runs (2 atoms): 4 s (6×6×6 k-mesh) and 5 s (9×9×9 k-mesh) on 4 vCPUs (AMD EPYC).", "Our DFT code, r²SCAN single point with band energies, 3 runs (2 atoms): from 3 s (6×6×6 k-mesh, bands at 9 k-points) to 4 s (6×6×6 k-mesh, bands at 45 k-points) on 4 vCPUs (AMD EPYC), summing to 10 s.", "Our DFT code, HSE06 single point with band energies (2 atoms, 6×6×6 k-mesh, bands at 3 k-points): 14 s on 16 vCPUs (AMD EPYC).", "Our DFT code, r²SCAN DFPT Γ-point phonons, permittivity and Born charges with their ground state (2 atoms, 7×7×7 k-mesh, 7×7×7 k-mesh for the density and further k-points of its own for the field's response): 13 s on 4 vCPUs (AMD EPYC).", "pydefect, finite-size charge corrections, 13 runs: 2 to 3 s each on 4 vCPUs (AMD EPYC), summing to 37 s.", "Its runs, timed or not, include those on the perfect crystal, and any on an element, but not those behind its hull of competing phases."]}}